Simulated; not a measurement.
{"film": "amorphous In–Sn oxide (In:Sn = 1:1)", "defect": "one added H", "series": "Added H atoms in amorphous In–Sn oxide (In:Sn = 1:1), from site to site", "method": "Plane-wave PAW DFT in our DFT code, at the one k-point (¼, ¼, ¼) and at the film's own fixed lattice. r²SCAN found the structures, with the middle of a smooth cutoff at 330 eV in the searches and then at 540 eV. HSE06, DD-PBE0 and HISS are single points at those structures, at 510 eV. DD-PBE0 has 1/ε∞ = 0.252 of exact exchange, by the film's calculated ε∞, and HISS is a double range-separated hybrid. An even number of electrons was relaxed without spin, and then tested for a lower magnetic state in r²SCAN, but in the hybrids only at saddles with a narrow gap. \"HSE06, relaxed\" is no single point, but has each structure converged again in HSE06. At each charge DFT relaxed starting structures about the site, and for a full shell that stayed there a learned potential proposed more. The lowest form at the site was taken, which needn't be the lowest in the cell. Where hops were searched, it then settled, step by step, into any lower minimum that it reaches with its electrons kept, either over less than 0.2 eV or, if that minimum is no hop away, by a way no higher than its lowest hop. Values are for the settled form unless they say otherwise. H was searched throughout one sphere, of radius 3.5 Å about an O, so its forms lie at different places. At +1 it's a hydroxyl. At −1 it was searched as H⁻ on metal, and separately as a hydroxyl beside two electrons that metals trap within 4.2 Å of the H, and a level takes the lower of those in each method unless it says otherwise. That second search mostly began by drawing two metals together as the O between them made way, or by making room for a lone pair on any Sn, Sb or Ge. It had no learned potential, hops or settling, so how fast its form arises is unknown, and charge 0 wasn't started from it. A hop moves an O or H by over 1.5 Å to another site, or changes what an H is bonded to. It keeps any trapped electrons at every minimum and saddle on its way, and in r²SCAN has a barrier back of at least 0.15 eV. Its barrier is r²SCAN's highest saddle over the start, with no zero-point energy or correction for images. Where it has several, those within 0.1 eV of that one were tested too, and some lower ones, as where its prefactor is large. Its rate adds the waiting time over any of them that lengthens the wait by a quarter or more in some method. An untested one may still be the slowest. A rate is along that one way, and counts no time in any minimum but the start. A hop's end may fall further. A single hop may be undone, so these aren't the activation energies of diffusion. Climbing-image nudged elastic bands (NEBs) ran towards the likeliest neighbouring minima. A saddle was sought at each hump, and any that converged was relaxed down both sides, until saddles, or NEBs with no hump, joined the two ends, or a few rounds had run. The lowest hops found are given, with each sort of end in turn. Rates are from harmonic transition-state theory with quantum modes and no thermal expansion, times Skodje and Truhlar's tunnelling factor for a parabolic barrier. A prefactor is one saddle's rate divided by exp(−barrier/kT), so it includes the zero-point energy, which the barrier leaves out. Every method's rate has r²SCAN's prefactor, in which any other mode within 15 cm⁻¹ of zero counts as 15. The modes are the whole cell's, at the lower cutoff. Structures and charges are r²SCAN's. A metal counts as bonded to O and to H within 2.65 and 2.45 Å for In and 2.6 and 2.35 Å for Sn. A bond to O is broken or made if it passes that by 0.15 Å on both sides. Coordinates are in Å from the O, the vacant site, the H or the middle of two H.", "film's_making": "The film is modelled by 6 cubic and periodic cells of 154 atoms, with no surface and no hydrogen of their own. They're fully oxidised (In at +3, Sn at +4), so no cation dopes them, and they have no carriers. A learned potential cooled each from a melt, at 30 K/ps from 1,900 to 700 K, at no pressure. Its cations began mixed at random, and cells so small can't show whether they would separate. 1 more of this film's cells was dropped for beginning to crystallise. r²SCAN relaxed the cells to zero pressure, though a cube keeps a shear stress, mostly of 1 to 2 GPa, and aged them: it put a vacancy (neutral, and +2) or a proton at each O, or a hydride beside each metal atom, relaxed, undid that and relaxed again, and kept forms that were over 0.04 eV lower with no O–O or metal–metal bond. A wider search can still find lower ones. A sputtered or ALD film isn't made so, and its structure may differ.", "known_errors": "A random sample of defects was repeated, across some tens of amorphous oxides of In or Sn with various other cations. At the same structures, 55 r²SCAN barriers differed in VASP by 0.04 eV (root mean square; 5% of their mean). Against the RPA at the same structures, 227 barriers differed by 14% of their mean in r²SCAN, 8% in HSE06, 7% in DD-PBE0 and 18% in HISS (root mean squares). On average r²SCAN's were 7% lower, and HISS's 7% higher. The following tests are of the same methods in amorphous In–Ga–Zn oxides, and not in this film. At 34 sites r²SCAN's search was repeated with twice the effort and another seed. Of their 50 lowest barriers, 37 stayed within 0.05 eV. The rest moved by a median of 24%, and three several-fold, mostly as the defect began in another form. At the full cutoff and with opposite finite differences, 12 hops' r²SCAN prefactors moved by 0.08 of a decade (root mean square; 20%), but the harmonic approximation itself wasn't tested. Converged again in cells eight times as large, in r²SCAN at the lower cutoff, 61 barriers moved by 0.10 eV (root mean square; 12% of their mean), and most where the defect rearranges the film widely. Nine more had saddles whose filled level lay over r²SCAN's conduction edge or within 0.3 eV of it, and at least four of those ionised. Even with their electrons kept at the defect, the nine fell by 25% on average (17% in HSE06 at those structures), and two by over 75%. ", "lab_check": "Nothing that this method gives for defects in this film has been checked against measurements. Against six measured amorphous oxides with Sn or Mg, HSE06's gaps were on average 31% too narrow, and HISS's and DD-PBE0's 12 and 15% off (root mean squares). What follows is of the same method in oxides of In, Ga and Zn alone. We found no measurement of single hops in a film, or of H⁻'s, so only H⁺'s long-range diffusion was tested. For H⁺ in crystalline In₂O₃, HSE06's diffusivity at 450 °C was 6 times the measured one, within our bar of 30 times, but its activation energy was 44% (0.21 eV) too high, which misses our bar of 25%. In amorphous InGaZnO₄, HSE06's diffusivity (a geometric mean of eight cells) was off from four measured ones by a factor of 12 (from the logarithms' root mean square), within the bar of 30, being about 12 times too low at 100 °C and 19 times too high at 400. Its activation energy was 54% (0.44 eV) over the slope through those four, which misses the bar of 25%, and the other methods' were 46 to 68% over. The search was widened after the first comparison, in which HSE06 had a factor of 14 and 61%. The four are from one study, by way of a later paper's figure, of films rich in H whose ratio we took to be 1:1:1, and don't lie on one line: deuterium's slope up to 200 °C is 0.89 eV, and H's from 300 °C is 1.29. In crystalline ZnO, where we set no bar as measured slopes disagree, HSE06's diffusivity at 300 °C was about 85 times two measured ones, which traps may lower. Models of films' anneals and transistors' drift that were built on like calculations have missed their tests against measurements.", "cell": {"atoms": "In28 Sn28 O98", "side_Å": 12.59, "film's_density_g/cm³": 6.7}, "site": "cell 5, site 134, an O that was chosen at random, apart from its cell's others", "charges": [{"charge": "+1", "start": {"hydrogen_is": "a hydroxyl", "hydrogen": [{"nearest_O_Å": 0.993, "next_O_Å": 1.74, "between_those_O_Å": 2.7, "nearest_O's_metals": "Sn at 2.16 Å (7 O), In at 2.24 Å (5 O), In at 2.39 Å (6 O)", "Bader_charge_e": 0.62}]}, "search": "17 relaxations at neighbouring places, 27 NEBs and 24 saddles", "hops": [{"hop": "the proton moves to another O", "saddles_on_the_way": 1, "H_moves_Å": [1.48], "film's_change": {"furthest_move": "O by 0.54 Å", "move_over_0.5_Å": "1 O", "bonds_broken": "1 Sn–O"}, "saddle": {"its_unstable_mode_moves_most": "H", "hydrogen": [{"nearest_O_Å": 1.153, "next_O_Å": 1.27, "between_those_O_Å": 2.37, "nearest_O's_metals": "Sn at 2.05 Å (6 O), Sn at 2.15 Å (6 O), In at 2.54 Å (6 O)", "Bader_charge_e": 0.62}], "atoms_within_3.5_Å_of_the_moving_H_xyz": "H 0.00 0.00 0.00; O 0.28 -1.12 -0.01; O -0.04 1.19 -0.44; In 2.14 0.53 -0.56; Sn -1.43 -1.74 -1.16; O -2.50 -0.40 -0.20; O -1.37 0.52 2.10; Sn -1.50 2.05 0.77; O 1.54 -0.58 -2.22; O 2.23 0.71 1.57; In 0.03 0.82 -2.78; Sn 0.64 -2.61 1.34; O -1.37 -2.78 0.87; O -1.31 -0.77 -2.93; O 0.64 -1.32 2.98", "imaginary_wavenumber_cm⁻¹": 666}, "end": {"hydrogen_is": "a hydroxyl", "hydrogen": [{"nearest_O_Å": 1.001, "next_O_Å": 1.6, "between_those_O_Å": 2.5, "nearest_O's_metals": "Sn at 2.11 Å (6 O), In at 2.40 Å (6 O), In at 2.46 Å (6 O)", "Bader_charge_e": 0.62}]}, "end_over_the_start_eV": {"r²SCAN": 0.73, "HSE06": 0.69, "DD-PBE0": 0.69, "HISS": 0.65, "HSE06, relaxed": 0.7}, "barrier_eV": {"r²SCAN": 0.92, "HSE06": 0.9, "DD-PBE0": 0.91, "HISS": 0.91, "HSE06, relaxed": 0.92}, "barrier's_range_across_methods": {"eV": 0.01, "percent_of_their_mean": 1}, "zero-point_change_eV": -0.11, "rates": {"100 °C": {"prefactor_THz": 230.0, "log10_of_the_rate_per_second": {"r²SCAN": 2.0, "HSE06": 2.1, "DD-PBE0": 2.1, "HISS": 2.1, "HSE06, relaxed": 2.0}, "range_in_decades": 0.2, "H's_rate_over_D's": 3.6}, "250 °C": {"prefactor_THz": 85.0, "log10_of_the_rate_per_second": {"r²SCAN": 5.1, "HSE06": 5.2, "DD-PBE0": 5.2, "HISS": 5.2, "HSE06, relaxed": 5.1}, "range_in_decades": 0.1, "H's_rate_over_D's": 2.5}, "400 °C": {"prefactor_THz": 52.0, "log10_of_the_rate_per_second": {"r²SCAN": 6.9, "HSE06": 6.9, "DD-PBE0": 6.9, "HISS": 6.9, "HSE06, relaxed": 6.9}, "range_in_decades": 0.1, "H's_rate_over_D's": 2.1}}}, {"hop": "the proton moves to another O", "saddles_on_the_way": 1, "H_moves_Å": [2.62], "film's_change": {"furthest_move": "In by 0.60 Å", "move_over_0.5_Å": "1 In"}, "saddle": {"its_unstable_mode_moves_most": "O", "hydrogen": [{"nearest_O_Å": 1.085, "next_O_Å": 1.4, "between_those_O_Å": 2.47, "nearest_O's_metals": "In at 2.16 Å (5 O), Sn at 2.27 Å (6 O), In at 2.35 Å (6 O)", "Bader_charge_e": 0.61}], "moving_O's_metals": "Sn at 2.04 Å (6 O), In at 2.12 Å (6 O)", "atoms_within_3.5_Å_of_the_moving_O_xyz": "O 0.00 0.00 0.00; H 0.67 1.22 0.12; Sn -1.05 0.93 -1.48; In 0.13 -0.88 1.92; O 1.03 2.23 0.33; O -1.97 1.71 0.18; O 0.61 0.62 -2.72; O 1.33 -2.32 1.05; O -1.76 -1.07 -2.07; O 2.99 -0.16 -0.32; O 1.01 -2.11 -1.96; In -2.26 -2.09 -0.18; O -1.82 -1.71 1.81; In -0.82 2.59 1.74; O 0.07 0.93 3.12; In 2.42 -0.50 -2.33", "imaginary_wavenumber_cm⁻¹": 144}, "end": {"hydrogen_is": "a hydroxyl", "hydrogen": [{"nearest_O_Å": 0.974, "next_O_Å": 2.32, "between_those_O_Å": 2.97, "nearest_O's_metals": "In at 2.25 Å (6 O), Sn at 2.29 Å (6 O), In at 2.51 Å (6 O)", "Bader_charge_e": 0.57}]}, "end_over_the_start_eV": {"r²SCAN": 0.88, "HSE06": 0.87, "DD-PBE0": 0.87, "HISS": 0.86, "HSE06, relaxed": 0.88}, "barrier_eV": {"r²SCAN": 1.1, "HSE06": 1.12, "DD-PBE0": 1.13, "HISS": 1.19, "HSE06, relaxed": 1.11}, "barrier's_range_across_methods": {"eV": 0.09, "percent_of_their_mean": 8}, "zero-point_change_eV": -0.08, "rates": {"100 °C": {"prefactor_THz": 66.0, "log10_of_the_rate_per_second": {"r²SCAN": -1.1, "HSE06": -1.3, "DD-PBE0": -1.4, "HISS": -2.3, "HSE06, relaxed": -1.2}, "range_in_decades": 1.2, "H's_rate_over_D's": 1.9}, "250 °C": {"prefactor_THz": 35.0, "log10_of_the_rate_per_second": {"r²SCAN": 2.9, "HSE06": 2.8, "DD-PBE0": 2.7, "HISS": 2.0, "HSE06, relaxed": 2.8}, "range_in_decades": 0.9, "H's_rate_over_D's": 1.6}, "400 °C": {"prefactor_THz": 24.0, "log10_of_the_rate_per_second": {"r²SCAN": 5.1, "HSE06": 5.0, "DD-PBE0": 5.0, "HISS": 4.5, "HSE06, relaxed": 5.0}, "range_in_decades": 0.7, "H's_rate_over_D's": 1.4}}}, {"hop": "the proton moves to another O", "saddles_on_the_way": 1, "at_the_highest": "H turns on its O", "H_moves_Å": [2.65], "film's_change": {"furthest_move": "In by 0.50 Å", "bonds_made": "1 In–O"}, "saddle": {"its_unstable_mode_moves_most": "H", "hydrogen": [{"nearest_O_Å": 0.956, "next_O_Å": 1.93, "between_those_O_Å": 2.57, "nearest_O's_metals": "Sn at 2.05 Å (6 O), Sn at 2.08 Å (6 O)", "Bader_charge_e": 0.59}], "atoms_within_3.5_Å_of_the_moving_H_xyz": "H 0.00 0.00 0.00; O -0.48 -0.75 0.35; O 0.94 -0.06 -1.68; O -0.47 2.00 -0.29; In 1.65 1.40 -0.34; Sn -2.03 -1.26 -0.94; O 1.68 1.23 1.82; Sn 0.10 -2.21 1.67; In -0.49 1.31 -2.50; O -3.02 0.08 0.08; O 1.38 -2.84 0.02; Sn 0.93 -2.17 -2.14; O -1.88 1.03 2.37; O -1.84 -0.27 -2.67; O -1.92 -2.37 1.25; O 0.10 -0.84 3.24; O -0.96 -2.75 -1.73; Sn -1.96 2.56 1.05", "imaginary_wavenumber_cm⁻¹": 778}, "end": {"hydrogen_is": "a hydroxyl", "hydrogen": [{"nearest_O_Å": 1.045, "next_O_Å": 1.36, "between_those_O_Å": 2.39, "nearest_O's_metals": "Sn at 2.04 Å (6 O), Sn at 2.13 Å (6 O)", "Bader_charge_e": 0.61}]}, "end_over_the_start_eV": {"r²SCAN": 0.92, "HSE06": 0.83, "DD-PBE0": 0.84, "HISS": 0.79, "HSE06, relaxed": 0.85}, "barrier_eV": {"r²SCAN": 1.36, "HSE06": 1.31, "DD-PBE0": 1.32, "HISS": 1.27, "HSE06, relaxed": 1.33}, "barrier's_range_across_methods": {"eV": 0.09, "percent_of_their_mean": 7}, "zero-point_change_eV": -0.01, "rates": {"100 °C": {"prefactor_THz": 14.0, "log10_of_the_rate_per_second": {"r²SCAN": -5.2, "HSE06": -4.6, "DD-PBE0": -4.7, "HISS": -4.0, "HSE06, relaxed": -4.8}, "range_in_decades": 1.3, "H's_rate_over_D's": 1.7}, "250 °C": {"prefactor_THz": 13.0, "log10_of_the_rate_per_second": {"r²SCAN": 0.0, "HSE06": 0.5, "DD-PBE0": 0.4, "HISS": 0.9, "HSE06, relaxed": 0.3}, "range_in_decades": 0.9, "H's_rate_over_D's": 1.4}, "400 °C": {"prefactor_THz": 14.0, "log10_of_the_rate_per_second": {"r²SCAN": 2.9, "HSE06": 3.3, "DD-PBE0": 3.3, "HISS": 3.7, "HSE06, relaxed": 3.2}, "range_in_decades": 0.7, "H's_rate_over_D's": 1.4}}}]}, {"charge": "−1", "start": {"hydrogen_is": "H on metal", "hydrogen": [{"nearest_O_Å": 2.382, "its_metals": "In at 1.83 Å (5 O), Sn at 1.87 Å (5 O)", "Bader_charge_e": -0.45}]}, "search": "22 relaxations at neighbouring places, 11 NEBs and 20 saddles", "ionising": "It can give electrons to the conduction band, as it becomes a hydroxyl. In r²SCAN the lowest such way found has its top 0.74 eV over the start. That is only an upper bound, and has no rate, since the band lies well over its true edge at this k-point.", "hops": [{"hop": "H moves among the metals", "saddles_on_the_way": 1, "H_moves_Å": [1.94], "film's_change": {"furthest_move": "O by 1.21 Å", "move_over_0.5_Å": "5 O, 2 In and 1 Sn", "bonds_broken": "3 In–O and 1 Sn–O", "bonds_made": "5 In–O and 1 Sn–O"}, "saddle": {"its_unstable_mode_moves_most": "O", "hydrogen": [{"nearest_O_Å": 2.434, "its_metals": "In at 1.72 Å (4 O)", "Bader_charge_e": -0.32}], "moving_O's_metals": "Sn at 1.91 Å (5 O), In at 2.03 Å (5 O)", "atoms_within_3.5_Å_of_the_moving_O_xyz": "O 0.00 0.00 0.00; Sn -1.86 -0.39 0.14; In 1.76 0.74 -0.68; H 0.68 -1.35 -1.91; O -0.40 1.06 2.52; In -0.39 -0.33 -2.78; O -2.49 1.58 -0.25; O 1.00 1.40 -2.53; O -1.82 -2.46 -0.42; O 2.84 0.08 1.25; In 1.32 -0.17 2.82; O 1.87 2.66 0.42; O -2.68 -0.72 1.89; O 0.82 -2.09 2.58", "imaginary_wavenumber_cm⁻¹": 119}, "end": {"hydrogen_is": "H on metal", "hydrogen": [{"nearest_O_Å": 2.172, "its_metals": "In at 1.75 Å (5 O), Sn at 1.80 Å (5 O)", "Bader_charge_e": -0.43}]}, "end_over_the_start_eV": {"r²SCAN": -0.46, "HSE06": -0.38, "DD-PBE0": -0.38, "HISS": -0.34, "HSE06, relaxed": -0.37}, "barrier_eV": {"r²SCAN": 0.31, "HSE06": 0.43, "DD-PBE0": 0.43, "HISS": 0.56, "HSE06, relaxed": 0.44}, "barrier's_range_across_methods": {"eV": 0.25, "percent_of_their_mean": 57}, "zero-point_change_eV": -0.09, "rates": {"100 °C": {"prefactor_THz": 640.0, "log10_of_the_rate_per_second": {"r²SCAN": 10.6, "HSE06": 9.0, "DD-PBE0": 9.0, "HISS": 7.2, "HSE06, relaxed": 8.8}, "range_in_decades": 3.4, "H's_rate_over_D's": 1.2}, "250 °C": {"prefactor_THz": 470.0, "log10_of_the_rate_per_second": {"r²SCAN": 11.6, "HSE06": 10.5, "DD-PBE0": 10.5, "HISS": 9.3, "HSE06, relaxed": 10.4}, "range_in_decades": 2.4, "H's_rate_over_D's": 1.1}, "400 °C": {"prefactor_THz": 410.0, "log10_of_the_rate_per_second": {"r²SCAN": 12.3, "HSE06": 11.4, "DD-PBE0": 11.4, "HISS": 10.4, "HSE06, relaxed": 11.3}, "range_in_decades": 1.9, "H's_rate_over_D's": 1.1}}}, {"hop": "H moves among the metals", "saddles_on_the_way": 1, "H_moves_Å": [3.04], "film's_change": {"furthest_move": "O by 1.08 Å", "move_over_0.5_Å": "3 O and 1 Sn", "bonds_broken": "1 In–O and 1 Sn–O", "bonds_made": "2 In–O and 1 Sn–O"}, "saddle": {"its_unstable_mode_moves_most": "H", "hydrogen": [{"nearest_O_Å": 2.162, "its_metals": "Sn at 1.71 Å (4 O)", "Bader_charge_e": -0.26}], "atoms_within_3.5_Å_of_the_moving_H_xyz": "H 0.00 0.00 0.00; Sn 1.07 0.43 -1.27; O 1.15 -1.69 0.71; O -1.68 1.46 0.85; O -0.72 -0.06 -2.30; O 1.50 1.98 0.00; In -0.06 2.72 1.04; In -2.11 1.56 -1.31; O -1.76 -2.38 -0.78; O 3.04 0.08 -0.75; Sn -0.16 -3.19 0.36; O -0.94 -2.32 2.04; Sn 2.94 -1.01 1.03; O -0.74 3.18 -0.97; O 1.14 1.49 -2.93", "imaginary_wavenumber_cm⁻¹": 171}, "end": {"hydrogen_is": "H on metal", "hydrogen": [{"nearest_O_Å": 2.274, "its_metals": "Sn at 1.69 Å (5 O)", "Bader_charge_e": -0.28}]}, "end_over_the_start_eV": {"r²SCAN": -0.55, "HSE06": -0.55, "DD-PBE0": -0.55, "HISS": -0.54}, "barrier_eV": {"r²SCAN": 1.36, "HSE06": 1.31, "DD-PBE0": 1.31, "HISS": 1.32, "HSE06, relaxed": 1.31}, "barrier's_range_across_methods": {"eV": 0.06, "percent_of_their_mean": 4}, "zero-point_change_eV": -0.01, "rates": {"100 °C": {"prefactor_THz": 15.0, "log10_of_the_rate_per_second": {"r²SCAN": -5.2, "HSE06": -4.5, "DD-PBE0": -4.5, "HISS": -4.7, "HSE06, relaxed": -4.6}, "range_in_decades": 0.8, "H's_rate_over_D's": 1.1}, "250 °C": {"prefactor_THz": 16.0, "log10_of_the_rate_per_second": {"r²SCAN": 0.1, "HSE06": 0.6, "DD-PBE0": 0.6, "HISS": 0.5, "HSE06, relaxed": 0.5}, "range_in_decades": 0.6, "H's_rate_over_D's": 1.1}, "400 °C": {"prefactor_THz": 16.0, "log10_of_the_rate_per_second": {"r²SCAN": 3.0, "HSE06": 3.4, "DD-PBE0": 3.4, "HISS": 3.3, "HSE06, relaxed": 3.4}, "range_in_decades": 0.4, "H's_rate_over_D's": 1.1}}, "notes": ["At the end, relaxing in HSE06 led to another structure, with a move of 0.9 Å, so that has no value."]}], "notes": ["The search also has a saddle that r²SCAN converged from a structure to which HSE06 had carried a higher one."]}], "note_on_the_runs": "A run of rough relaxations has up to four, with the time of all and the steps of the longest.", "run_times": ["rough r²SCAN relaxations of a search, in our DFT code, 11 runs (155 atoms): 91 to 1,714 s each on 4 vCPUs (AMD EPYC, Intel Xeon).", "rough r²SCAN bands, with their saddles and descents, in our DFT code, 38 runs (155 atoms): 286 to 7,489 s each on 4 vCPUs (AMD EPYC, Intel Xeon).", "r²SCAN saddle search and single point, in our DFT code, 7 runs (155 atoms): 202 to 941 s each on 8 vCPUs (AMD EPYC, Intel Xeon).", "single points in HSE06, DD-PBE0, HISS, with the search for lower states, in our DFT code, 9 runs (155 atoms): 555 to 1,510 s each on 16 vCPUs (AMD EPYC, Intel Xeon).", "HSE06 saddle search and single point, in our DFT code, 5 runs (155 atoms): 751 to 1,791 s each on 16 vCPUs (AMD EPYC, Intel Xeon).", "r²SCAN relaxation and single point, in our DFT code, 5 runs (155 atoms): 169 to 442 s each on 8 vCPUs (AMD EPYC, Intel Xeon).", "HSE06 relaxation and single point, in our DFT code, 5 runs (155 atoms): 359 to 490 s each on 16 vCPUs (AMD EPYC).", "the whole cell's rough r²SCAN force constants, by finite differences, in our DFT code, 7 runs (155 atoms): 155 to 205 s each on one H100.", "a rough r²SCAN saddle and its descents, in our DFT code (155 atoms): 722 s on 4 vCPUs (Intel Xeon).", "single points in HSE06, DD-PBE0, HISS, with the search for lower states, in our DFT code (155 atoms): 49 s on one H100.", "HSE06 saddle search and single point, in our DFT code (155 atoms): 39 s on one H100."]}